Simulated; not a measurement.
{"formula": "AgCuS2", "space_group": "Pmmm", "property": "electric field gradients and quadrupole couplings", "method": {"name": "r²SCAN", "program": "dft", "known_error": "In our tests on 74 crystals, 83 quadrupole couplings of various elements lay typically 10% from the measured ones, and within 25% four times in five, though small ones can be far off."}, "notes": ["The gradients are for atoms at rest. Vzz is the tensor's principal value of largest size. A coupling is the size of eQVzz/h, for the isotope's tabulated quadrupole moment Q (Stone, IAEA, INDC(NDS)-0833, 2021)."], "caution": "Some of these results are doubtful; see the notes after them.", "values": {"sites": {"Ag": {"Vzz_1e21_V_per_m2": 15.1, "asymmetry": 0.1}, "Cu": {"Vzz_1e21_V_per_m2": 1.65, "asymmetry": 0.69, "Vzz_axis": "along b", "isotope": "63Cu", "quadrupole_coupling_size_MHz": 8.8, "highest_NQR_line_MHz": 4.74}, "S": {"Vzz_1e21_V_per_m2": 4.44, "asymmetry": 0.6, "isotope": "33S", "quadrupole_coupling_size_MHz": 7.45, "highest_NQR_line_MHz": 3.94}}}, "structure": {"cell": {"a": 3.386, "b": 3.807, "c": 6.262}, "sites": [["Ag", "1a", 0, 0, 0], ["Cu", "1h", 0.5, 0.5, 0.5], ["S", "2r", 0, 0.5, 0.264]], "relaxed_in": "r²SCAN", "starting_structure": "a calculated one from the Alexandria database"}, "ground_state": {"method": "r²SCAN", "program": "dft", "energy_above_hull_meV_per_atom": 66, "magnetic_order": "none"}, "notes_on_the_results": {"notes": ["By Löwdin's projections, Cu's d orbitals hold 9.57 electrons, and dxy + dx²−y² − (dxz + dyz)/2 − dz² is −0.31, with z along the axis of Vzz. These counts move charge from anions to cations, so they compare only between sites with like neighbours, and to about 0.03 electron. A positive imbalance makes Vzz more positive, but uneven p orbitals, which aren't counted, often outweigh it.", "At Ag and S, a coarser mesh of k-points may change the gradient by up to a quarter, or by 0.04 × 10²¹ V/m² where it is small."]}, "run_times": {"this_property": ["r²SCAN single point with electric field gradients, 2 runs (4 atoms): 11 s (4,590 k-points) and 23 s (12,480 k-points) on 16 vCPUs (AMD EPYC).", "r²SCAN single point (4 atoms, 2,640 k-points): 29 s on 4 vCPUs (AMD EPYC).", "Together these used 11 vCPU-minutes."]}}